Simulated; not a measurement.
{"material": "amorphous Al₀.₇Ti₀.₃O₁.₄₁N₀.₁₆ on 4H-SiC", "family": "amorphous insulators on GaN and silicon carbide", "design": {"channel": "4H-SiC", "host": "Al", "guest": "Ti", "share": 0.3, "nitrogen": 0.1}, "what": "one cell of amorphous Al₀.₇Ti₀.₃O₁.₄₁N₀.₁₆", "formula": "Al33Ti14N7O67", "method": "Quenched from the melt with the learned potential PET-MAD, which also gave the vibrations, and relaxed with its cell in r²SCAN (our DFT code). The gap with vibrations is from one snapshot, so its difference from the gap at rest is noisy. A gap is at Γ. It passes over one filled level for every 20 anions, and up to as many empty ones that are spread over fewer than ten atoms. The optical permittivity is from r²SCAN in VASP.", "check_against_measurements": {"summary": "Barriers for holes were compared with 18 photoemission values from three groups, mostly of simple oxides on GaN. A change of insulator within one group's values was 0.63 eV off, against 1.03 eV for predicting no change, but among the metal oxides alone it was hardly better than predicting no change. Barriers for electrons failed the same check (1.6 eV off, no better than no change), and oxynitrides, the interface's own dipole and the other properties are unchecked.", "properties": {"barrier for holes": {"bar": "missed, with an error in a change of 0.63 eV, where 0.5 was allowed and predicting no change gives 1.03", "least_change_taken_as_resolved": "0.65 eV"}}, "failed": {"barrier for electrons": "an error in a change of 1.63 eV, against a bar of 0.50 and 1.60 for predicting no change"}}, "known_limit": "Against 12 measured cases on GaN and SiC, ten of this method's conduction edges were within about 0.8 eV, as often high as low. MgO's was about 3 eV too low, and that of an oxide of Al and Ti 1.5 eV too high. So a change in the barrier for electrons between insulators was no better than predicting none.", "caveats": ["By our own rule, a cell is partly crystallised if its cations' strongest Bragg peak is over half a perfect crystal's. Glassy ones have 0.15 to 0.4 of it, and some lie between.", "The hybrid's gaps of these glasses can miss those of real films by about 2 eV either way. Silica's is 9.9 eV against a measured 8.9 (Afanas'ev and Stesmans, 2000), and MgO's barriers on GaN are 2.3 eV for holes and 0.1 for electrons, against a measured 1.2 and 2.8 (Supardan and colleagues, 2019)."], "quench_ps": 14.4, "partly_crystallised": false, "density_g_cm3": 3.125, "optical_permittivity_zz": 3.42, "gap_ev": {"r2scan": 3.35, "hse06": 4.299, "dielectric_dependent_pbe0": 5.463, "dielectric_dependent_pbe0_with_vibrations": 5.542}, "cations": {"Al": {"anions_around": 4.455, "median_bond_angstrom": 1.811}, "Ti": {"anions_around": 5.214, "median_bond_angstrom": 1.947}}, "largest_force_left_ev_angstrom": 0.041, "structure_from_learned_potential": {"lattice_angstrom": [[11.316, 0.0, 0.0], [0.0, 11.316, 0.0], [0.0, 0.0, 11.316]], "sites_fractional": [["Al", 0.601, 0.199, 0.6359], ["Al", 0.0314, 0.5899, 0.5789], ["O", 0.2971, 0.203, 0.8871], ["Al", 0.7805, 0.9718, 0.6455], ["N", 0.9194, 0.3797, 0.0347], ["N", 0.3189, 0.1743, 0.2741], ["O", 0.5089, 0.7578, 0.356], ["Ti", 0.9072, 0.8218, 0.4339], ["Ti", 0.6716, 0.5723, 0.932], ["O", 0.2258, 0.8886, 0.3443], ["Al", 0.48, 0.1596, 0.2992], ["O", 0.0711, 0.2238, 0.9412], ["Al", 0.9257, 0.9456, 0.8365], ["O", 0.2733, 0.0547, 0.5049], ["N", 0.7166, 0.4794, 0.5284], ["O", 0.8104, 0.9391, 0.1015], ["Al", 0.4677, 0.602, 0.7642], ["Ti", 0.2627, 0.4815, 0.1467], ["O", 0.3761, 0.581, 0.1881], ["Ti", 0.1956, 0.2791, 0.3061], ["O", 0.9951, 0.5156, 0.4419], ["O", 0.3745, 0.3657, 0.0726], ["O", 0.5797, 0.653, 0.5612], ["O", 0.0954, 0.5339, 0.1171], ["Ti", 0.5861, 0.803, 0.5086], ["Ti", 0.7505, 0.6204, 0.6099], ["O", 0.1849, 0.289, 0.1269], ["O", 0.3167, 0.6494, 0.7821], ["Al", 0.8346, 0.3845, 0.618], ["O", 0.0328, 0.7448, 0.516], ["O", 0.6687, 0.9089, 0.3903], ["Al", 0.8152, 0.2116, 0.7822], ["Al", 0.2955, 0.0271, 0.3511], ["O", 0.2321, 0.8293, 0.5924], ["O", 0.279, 0.3374, 0.5047], ["Al", 0.5466, 0.8923, 0.2892], ["O", 0.1584, 0.8292, 0.1075], ["O", 0.1845, 0.5398, 0.5784], ["Al", 0.3822, 0.1208, 0.7837], ["Al", 0.283, 0.4938, 0.455], ["O", 0.8879, 0.5517, 0.2335], ["O", 0.5534, 0.2758, 0.2207], ["O", 0.995, 0.8923, 0.7099], ["Al", 0.3631, 0.8086, 0.8208], ["O", 0.9001, 0.3397, 0.7736], ["Al", 0.8026, 0.8043, 0.0213], ["O", 0.7336, 0.2006, 0.9143], ["Al", 0.5521, 0.4681, 0.5326], ["O", 0.5205, 0.3076, 0.5611], ["O", 0.7049, 0.8357, 0.6564], ["N", 0.6566, 0.7291, 0.9873], ["O", 0.3045, 0.6539, 0.4108], ["O", 0.8581, 0.9543, 0.5119], ["Al", 0.9472, 0.4395, 0.8795], ["O", 0.4698, 0.891, 0.5532], ["Al", 0.5255, 0.3288, 0.076], ["O", 0.4438, 0.4913, 0.4211], ["O", 0.6253, 0.5675, 0.296], ["O", 0.5643, 0.9105, 0.1449], ["Al", 0.544, 0.8531, 0.0101], ["Al", 0.6001, 0.1102, 0.9164], ["Al", 0.9571, 0.2356, 0.3984], ["Al", 0.3805, 0.3469, 0.6355], ["O", 0.4946, 0.1809, 0.0143], ["Ti", 0.7152, 0.239, 0.2782], ["Al", 0.9289, 0.5491, 0.0787], ["O", 0.8519, 0.5575, 0.9331], ["O", 0.5369, 0.1513, 0.7756], ["O", 0.2045, 0.8423, 0.8536], ["O", 0.508, 0.7587, 0.7814], ["O", 0.8959, 0.5396, 0.6476], ["O", 0.9142, 0.2954, 0.5273], ["O", 0.0984, 0.4525, 0.8413], ["N", 0.9525, 0.8866, 0.2869], ["O", 0.7995, 0.6944, 0.4562], ["O", 0.121, 0.2127, 0.6848], ["O", 0.2403, 0.0514, 0.0406], ["O", 0.0943, 0.6794, 0.3051], ["O", 0.6041, 0.9542, 0.9027], ["O", 0.5252, 0.5338, 0.8907], ["Al", 0.2036, 0.54, 0.744], ["O", 0.3597, 0.9682, 0.7515], ["Ti", 0.0415, 0.5059, 0.2963], ["Ti", 0.1216, 0.8043, 0.7161], ["Ti", 0.7612, 0.5341, 0.356], ["O", 0.6984, 0.6304, 0.7696], ["O", 0.022, 0.9697, 0.947], ["Ti", 0.8871, 0.0312, 0.2033], ["Ti", 0.1645, 0.2891, 0.8129], ["O", 0.2796, 0.3982, 0.7485], ["O", 0.6151, 0.148, 0.3801], ["O", 0.7248, 0.2784, 0.6766], ["O", 0.3896, 0.8433, 0.9749], ["O", 0.7744, 0.3742, 0.3219], ["O", 0.7708, 0.1916, 0.1357], ["O", 0.0806, 0.6516, 0.7279], ["O", 0.676, 0.0701, 0.5833], ["O", 0.6562, 0.4049, 0.032], ["Al", 0.09, 0.086, 0.0086], ["Al", 0.6665, 0.7933, 0.8113], ["O", 0.0092, 0.1246, 0.1386], ["O", 0.4475, 0.0047, 0.3268], ["Ti", 0.1931, 0.7603, 0.4269], ["N", 0.2159, 0.4488, 0.3059], ["Al", 0.7768, 0.3039, 0.0286], ["O", 0.1108, 0.1934, 0.424], ["Al", 0.2437, 0.8967, 0.0013], ["Al", 0.0277, 0.2853, 0.1055], ["Al", 0.3355, 0.9474, 0.5979], ["Al", 0.728, 0.0482, 0.4345], ["N", 0.8415, 0.1257, 0.3418], ["O", 0.9228, 0.7175, 0.0809], ["O", 0.8169, 0.8413, 0.8687], ["O", 0.3456, 0.1937, 0.656], ["O", 0.4583, 0.4891, 0.6571], ["Al", 0.4646, 0.6108, 0.3187], ["Ti", 0.0377, 0.7767, 0.1874], ["O", 0.0145, 0.326, 0.2702], ["Al", 0.3173, 0.2076, 0.0494], ["Al", 0.2126, 0.1967, 0.556], ["O", 0.8447, 0.0588, 0.7594]]}, "structure_after_r2scan": {"lattice_angstrom": [[11.344, -0.058, 0.04], [-0.058, 10.964, -0.149], [0.04, -0.149, 11.667]], "sites_fractional": [["Al", 0.6018, 0.2012, 0.6374], ["Al", 0.03, 0.5929, 0.5771], ["O", 0.3003, 0.209, 0.88], ["Al", 0.7832, 0.9746, 0.636], ["N", 0.9225, 0.3791, 0.0362], ["N", 0.3187, 0.1773, 0.2936], ["O", 0.5054, 0.7577, 0.3594], ["Ti", 0.9131, 0.8222, 0.4272], ["Ti", 0.6727, 0.566, 0.9258], ["O", 0.2239, 0.8857, 0.3476], ["Al", 0.4797, 0.1637, 0.3055], ["O", 0.0805, 0.2284, 0.9436], ["Al", 0.9199, 0.9471, 0.8305], ["O", 0.2674, 0.0513, 0.5084], ["N", 0.7161, 0.4797, 0.5277], ["O", 0.8063, 0.9341, 0.1002], ["Al", 0.4632, 0.5973, 0.7688], ["Ti", 0.2611, 0.4773, 0.1564], ["O", 0.3768, 0.5793, 0.197], ["Ti", 0.1908, 0.2739, 0.3066], ["O", 0.9939, 0.5127, 0.4423], ["O", 0.3762, 0.3663, 0.0726], ["O", 0.5823, 0.6548, 0.5546], ["O", 0.0974, 0.5342, 0.1255], ["Ti", 0.583, 0.8072, 0.5028], ["Ti", 0.7488, 0.6288, 0.611], ["O", 0.1892, 0.2891, 0.1318], ["O", 0.3144, 0.6508, 0.7854], ["Al", 0.8305, 0.3865, 0.615], ["O", 0.0319, 0.7473, 0.5128], ["O", 0.6673, 0.9089, 0.3868], ["Al", 0.8114, 0.2163, 0.7822], ["Al", 0.2975, 0.0255, 0.3604], ["O", 0.2311, 0.8289, 0.5975], ["O", 0.2788, 0.3367, 0.5128], ["Al", 0.5465, 0.8907, 0.2883], ["O", 0.16, 0.8336, 0.1097], ["O", 0.1812, 0.541, 0.579], ["Al", 0.3864, 0.1236, 0.7819], ["Al", 0.2819, 0.4913, 0.4595], ["O", 0.8898, 0.5575, 0.2364], ["O", 0.5532, 0.2702, 0.2156], ["O", 0.9969, 0.8968, 0.7087], ["Al", 0.3655, 0.8116, 0.8225], ["O", 0.9054, 0.3402, 0.7737], ["Al", 0.8081, 0.7985, 0.0147], ["O", 0.7348, 0.2006, 0.9132], ["Al", 0.5513, 0.4717, 0.5322], ["O", 0.5209, 0.3059, 0.5628], ["O", 0.7075, 0.8353, 0.6555], ["N", 0.6578, 0.7234, 0.986], ["O", 0.3053, 0.6525, 0.4171], ["O", 0.8597, 0.9567, 0.5055], ["Al", 0.9502, 0.4381, 0.8836], ["O", 0.4704, 0.8991, 0.5547], ["Al", 0.5261, 0.3265, 0.077], ["O", 0.4432, 0.4853, 0.423], ["O", 0.6254, 0.5656, 0.3027], ["O", 0.5589, 0.904, 0.1473], ["Al", 0.5468, 0.8498, 0.0121], ["Al", 0.6007, 0.1096, 0.9111], ["Al", 0.9525, 0.2367, 0.397], ["Al", 0.3803, 0.3457, 0.6341], ["O", 0.493, 0.1789, 0.0058], ["Ti", 0.7163, 0.2374, 0.272], ["Al", 0.9277, 0.548, 0.0833], ["O", 0.8502, 0.5552, 0.9349], ["O", 0.5416, 0.1485, 0.7736], ["O", 0.2062, 0.8466, 0.8606], ["O", 0.509, 0.7563, 0.7829], ["O", 0.8936, 0.5444, 0.6421], ["O", 0.9021, 0.2863, 0.5265], ["O", 0.0995, 0.4576, 0.8424], ["N", 0.9522, 0.8842, 0.2808], ["O", 0.8015, 0.6971, 0.4536], ["O", 0.1204, 0.209, 0.6858], ["O", 0.2414, 0.0555, 0.0338], ["O", 0.0952, 0.6802, 0.3104], ["O", 0.6057, 0.9488, 0.903], ["O", 0.5274, 0.522, 0.8823], ["Al", 0.1993, 0.5429, 0.7411], ["O", 0.361, 0.966, 0.7527], ["Ti", 0.0389, 0.5061, 0.2999], ["Ti", 0.1259, 0.8124, 0.7238], ["Ti", 0.7611, 0.5371, 0.3609], ["O", 0.6999, 0.6293, 0.7657], ["O", 0.011, 0.9715, 0.9412], ["Ti", 0.8875, 0.029, 0.1966], ["Ti", 0.1648, 0.2907, 0.8107], ["O", 0.2782, 0.3999, 0.7452], ["O", 0.6174, 0.153, 0.3775], ["O", 0.7204, 0.2887, 0.6856], ["O", 0.3932, 0.8416, 0.9741], ["O", 0.7807, 0.373, 0.3235], ["O", 0.7738, 0.1887, 0.1325], ["O", 0.0788, 0.6567, 0.7252], ["O", 0.6796, 0.0745, 0.5771], ["O", 0.6574, 0.4046, 0.0347], ["Al", 0.0894, 0.0843, 0.0035], ["Al", 0.6654, 0.7969, 0.809], ["O", 0.0124, 0.122, 0.1333], ["O", 0.4479, 0.0041, 0.3304], ["Ti", 0.1922, 0.76, 0.4333], ["N", 0.2136, 0.4471, 0.3125], ["Al", 0.7786, 0.3022, 0.0297], ["O", 0.1045, 0.1963, 0.4273], ["Al", 0.2492, 0.894, 0.0053], ["Al", 0.0316, 0.2873, 0.1079], ["Al", 0.3354, 0.951, 0.6023], ["Al", 0.7291, 0.0519, 0.4309], ["N", 0.8402, 0.1228, 0.3344], ["O", 0.9279, 0.7165, 0.0784], ["O", 0.8155, 0.8375, 0.8667], ["O", 0.3473, 0.1878, 0.6562], ["O", 0.4546, 0.4948, 0.6522], ["Al", 0.4625, 0.6053, 0.3244], ["Ti", 0.0425, 0.771, 0.1887], ["O", 0.0115, 0.3231, 0.2689], ["Al", 0.3166, 0.2115, 0.0338], ["Al", 0.2067, 0.1964, 0.5561], ["O", 0.839, 0.0596, 0.7544]]}, "run_times": ["r²SCAN and HSE06 on the channel's crystal in our DFT code (8 atoms): 8 s on 16 vCPUs (Intel Xeon).", "melt, quench and vibrations of the glass with PET-MAD, 6 runs (121 atoms): 2,040 to 2,513 s each on 4 vCPUs (AMD EPYC).", "r²SCAN relaxation of the glass in our DFT code, 6 runs (121 atoms): 172 to 491 s each on 16 vCPUs (AMD EPYC, Intel Xeon).", "levels of the glass in our DFT code, once with HSE06 and twice with dielectric-dependent PBE0, 6 runs (121 atoms): 249 to 931 s each on 16 vCPUs (AMD EPYC, Intel Xeon).", "melt and quench of the insulator on the channel with PET-MAD, 10 runs (290 atoms): 516 to 2,586 s each on 16 vCPUs (AMD EPYC, Intel Xeon).", "r²SCAN relaxation of the stack in our DFT code, 10 runs (386 atoms): 250 to 949 s each on 16 vCPUs (Intel Xeon)."]}